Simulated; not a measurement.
{"formula": "AgGeTe4", "space_group": "P2_1/m", "property": "orbital make-up of the electronic states", "method": {"name": "r²SCAN+rVV10, with Löwdin's projections of the states", "program": "our DFT code", "known_error": "In our tests on 61 crystals, our DFT code and VASP agreed within 0.05 eV on a centre and 1 point on a share nine times in ten, but another choice of orbitals often changes a share by 10 to 60% of itself, and typically moves a centre by 0.1 eV, or by 0.3 for an early metal's d and 0.7 for a metal's p."}, "notes": ["Our DFT code projects the states on free atoms' orbitals, made orthogonal by Löwdin's method, and our own script averages over energy, so counts and shares are approximate.", "A shell's centre is the mean energy of the middle 80% of its filled states, over all its element's atoms, and its marks are the means around their 10% and 90% points. Its count includes its share of the bonds, so a formally empty shell has one too.", "Energies are from the Fermi level, and states are counted down to −12 eV, or −17 for Ge 4s, Ge 4p, Te 5s and Te 5p. A shell may have gaps between its marks, so its centre is a mean and needn't be a level. Weight in a distant band can pull a mark far out, and the centre too.", "Densities of states are of both spins, and are converged to about 5%, except beside narrow peaks and in dips. Those at the Fermi level are averaged over about 0.1 eV, so beside a steep edge they take in its tail.", "The rest of the states lies in shells that aren't named, such as most elements' outer s, or in no orbital, as between the atoms. Most metals' empty p shells aren't projected on, so their neighbours' counts and shares take in part of that weight.", "These states are calculated without spin–orbit coupling, which would split Te 5p."], "structure": {"cell": {"a": 4.497, "b": 7.817, "c": 10.193, "beta": 92.83}, "sites": [["Ag", "2a", 0, 0, 0], ["Ge", "2e", 0.1744, 0.25, 0.3697], ["Te", "2e", 0.54, 0.25, 0.0467], ["Te", "2e", 0.8252, 0.25, 0.5834], ["Te", "4f", 0.1768, 0.5017, 0.7436]], "relaxed_in": "r²SCAN+rVV10", "starting_structure": "a calculated one from the Alexandria database"}, "values": {"filled_shells": {"Ag 4d": {"electrons_per_atom": 9.8, "centre_eV": -4.53, "lower_mark_eV": -5.3, "upper_mark_eV": -3.3}, "Ge 4s": {"electrons_per_atom": 1.8, "centre_eV": -7.32, "lower_mark_eV": -11.8, "upper_mark_eV": -1.6}, "Ge 4p": {"electrons_per_atom": 2.3, "centre_eV": null, "lower_mark_eV": null, "upper_mark_eV": -1.1}, "Te 5s": {"electrons_per_atom": 1.9, "centre_eV": -11.26, "lower_mark_eV": -13.0, "upper_mark_eV": -6.4}, "Te 5p": {"electrons_per_atom": 4.1, "centre_eV": -2.9, "lower_mark_eV": -6.2, "upper_mark_eV": -0.7}}, "states_at_the_fermi_level_per_eV_per_atom": 0.45, "mean_states_per_eV_per_atom_in_ranges_from_the_fermi_level": {"−1.5 to 0 eV": 0.57, "−0.3 to 0 eV": 0.48, "0 to 0.3 eV": 0.37, "0 to 1.5 eV": 0.29}, "shares_at_the_fermi_level_percent": {"Te 5p": 80, "Ag 4d": 10, "Ge 4p": 3, "Te 5s": 2, "Ge 4s": 2, "the rest": 3}, "states_at_the_fermi_level_per_eV_per_atom_of_its_element": {"Ag 4d": 0.27, "Ge 4s": 0.051, "Ge 4p": 0.09, "Te 5s": 0.016, "Te 5p": 0.53}}, "ground_state": {"method": "r²SCAN+rVV10", "program": "our DFT code", "energy_above_hull_meV_per_atom": 85, "magnetic_order": "none"}, "notes_on_the_results": {"notes": ["Part of Ge 4p lies far down, among the s bands, which pull its lower mark down to −10.4 eV, and can pull its centre too, which comes out at −3.46 eV, so neither is given as a value.", "Within 1.5 eV of the Fermi level the density of states, per eV and atom and averaged over about 0.1 eV, is highest (0.80) at the lower end of that range. Within 1.5 eV of the Fermi level it is lowest (0.050) at +0.75 eV."]}, "run_times": {"this_property": ["Our DFT code, r²SCAN+rVV10 single point with density of states (12 atoms, 160 k-points, 945-point k-mesh for the density of states): 73 s on 16 vCPUs (Intel Xeon)."]}}